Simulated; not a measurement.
{"formula": "C12H25NO13", "space_group": "P1", "property": "refractive index and optical absorption", "method": {"name": "r²SCAN+rVV10 by independent particles, moved to HSE06's gap, without excitons, local fields, phonons or spin–orbit coupling", "program": "dft", "known_error": "In our tests on three crystals of molecules or rare-gas atoms the refractive index was 6 to 9% too high, partly because their relaxed cells are denser than the measured ones."}, "notes": ["The onsets rest on HSE06's gap, which is too narrow in such crystals, and leave out excitons, which lower a real edge and so take back much of that error, or reverse it. In our two tests, that gap lay 0.3 and 0.4 eV above the measured edge of absorption.", "Coordinates of k are in the reciprocal axes of the conventional cell.", "The remaining notes are on the crystal's structure and ground state.", "In a crystal of molecules, the gap in r²SCAN+rVV10 was typically 35 to 45% narrower than by G₀W₀ in our tests."], "values": {"refractive_index_at_long_wavelengths": 1.58, "electronic_permittivity": 2.49, "refractive_index_at_589_nm": 1.59, "refractive_index_at_589_nm_by_polarisation": {"at 28° from c": 1.57, "at 34° from b": 1.59, "along a": 1.61}, "birefringence_at_long_wavelengths": 0.042, "birefringence_at_589_nm": 0.044, "abbe_number": 74, "onset_of_direct_absorption_at_1_per_μm_eV": 6.37, "onset_above_band_gap_eV": 0.05, "onset_of_direct_absorption_at_10_per_μm_eV": 7.24, "direct_absorption_at_589_nm_per_μm": 0, "efficiency_of_an_ideal_solar_cell_0.5_μm_thick_by_direct_absorption_percent": 0.0}, "structure": {"cell": {"a": 6.841, "b": 7.597, "c": 8.575, "alpha": 79, "beta": 72.21, "gamma": 67.59}, "sites": [["C", "1a", 0, 0, 0], ["C", "1a", 0.0145, 0.7992, 0.0746], ["C", "1a", 0.1044, 0.3586, 0.4402], ["C", "1a", 0.2043, 0.1994, 0.5612], ["C", "1a", 0.4251, 0.9042, 0.458], ["C", "1a", 0.4465, 0.1691, 0.5489], ["C", "1a", 0.4449, 0.6972, 0.4767], ["C", "1a", 0.5571, 0.9538, 0.5456], ["C", "1a", 0.7238, 0.3662, 0.8964], ["C", "1a", 0.815, 0.3489, 0.0424], ["C", "1a", 0.8583, 0.1471, 0.1261], ["C", "1a", 0.8808, 0.2147, 0.7789], ["H", "1a", 0.1138, 0.4925, 0.4612], ["H", "1a", 0.1625, 0.0105, 0.9543], ["H", "1a", 0.158, 0.2338, 0.2468], ["H", "1a", 0.2224, 0.5513, 0.1589], ["H", "1a", 0.2296, 0.6627, 0.6824], ["H", "1a", 0.3305, 0.7362, 0.0754], ["H", "1a", 0.3417, 0.679, 0.4099], ["H", "1a", 0.4409, 0.3696, 0.6662], ["H", "1a", 0.4869, 0.0556, 0.9029], ["H", "1a", 0.4749, 0.944, 0.3255], ["H", "1a", 0.5131, 0.2393, 0.4315], ["H", "1a", 0.531, 0.8908, 0.6733], ["H", "1a", 0.6143, 0.6144, 0.4204], ["H", "1a", 0.5682, 0.3397, 0.9423], ["H", "1a", 0.614, 0.9085, 0.0215], ["H", "1a", 0.5742, 0.5857, 0.7595], ["H", "1a", 0.7313, 0.5756, 0.1511], ["H", "1a", 0.6997, 0.1267, 0.1799], ["H", "1a", 0.8646, 0.835, 0.5505], ["H", "1a", 0.8142, 0.215, 0.6784], ["H", "1a", 0.8746, 0.6595, 0.766], ["H", "1a", 0.9122, 0.0413, 0.3404], ["H", "1a", 0.9313, 0.3775, 0.4621], ["H", "1a", 0.9264, 0.8451, 0.776], ["H", "1a", 0.9706, 0.376, 0.9973], ["O", "1a", 0.0825, 0.2422, 0.7234], ["O", "1a", 0.2188, 0.3172, 0.2761], ["O", "1a", 0.204, 0.0232, 0.526], ["O", "1a", 0.3922, 0.6201, 0.6439], ["O", "1a", 0.4699, 0.9677, 0.9998], ["O", "1a", 0.4788, 0.2305, 0.6811], ["O", "1a", 0.6654, 0.4804, 0.1568], ["O", "1a", 0.6891, 0.5525, 0.8171], ["O", "1a", 0.7828, 0.8925, 0.4654], ["O", "1a", 0.8522, 0.7504, 0.1014], ["O", "1a", 0.9011, 0.0326, 0.8672], ["O", "1a", 0.9651, 0.1256, 0.2491], ["O", "1a", 0.9682, 0.737, 0.7106], ["N", "1a", 0.2033, 0.6877, 0.1064]], "relaxed_in": "r²SCAN+rVV10", "starting_structure": "a measured one from the Crystallography Open Database"}, "ground_state": {"method": "r²SCAN+rVV10", "program": "dft", "energy_above_hull_meV_per_atom": 193, "magnetic_order": "none"}, "notes_on_the_results": {"notes": ["Every transition is moved up by 1.31 eV, which makes the least direct gap 6.35 eV, as in HSE06. The band gap in HSE06 is 6.32 eV, and without phonons nothing is absorbed between the two.", "The transition across r²SCAN+rVV10's least direct gap, at the zone-boundary point k = (0, 0, 0.5), is weak: its Kane energy 2|p|²/m is 0.04 eV, as a mean over polarisations. The first transition at that point whose mean Kane energy is 1 eV or more lies 1.08 eV higher.", "Some polarisation reaches 1 per μm at 6.35 eV, and each has done so by 6.65 eV. But they don't all reach it at once until 7.04 eV.", "Up to 13 eV, the mean ε₂, smoothed by 0.1 eV, has peaks of 0.24 at 6.7 eV, 1.3 at 7.4 eV and 1.9 at 10.5 eV."]}, "run_times": {"this_property": ["HSE06 single point with band energies (51 atoms, 18 k-points, bands at 6 k-points): 37 s on 16 vCPUs (AMD EPYC).", "r²SCAN+rVV10 single point with independent-particle optics (51 atoms, 48 k-points, 185 bands, k·p interpolation between the k-points): 47 s on 16 vCPUs (AMD EPYC).", "r²SCAN+rVV10 single point with independent-particle optics (51 atoms, 48 k-points, 1 k-point for the optics, 76 empty bands): 38 s on 16 vCPUs (AMD EPYC).", "Together these used 33 vCPU-minutes."]}}